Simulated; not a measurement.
{"formula": "KSbOSe", "space_group": "Cc", "property": "effective masses", "method": {"name": "r²SCAN+rVV10 without spin–orbit coupling or phonons, as the bare bands' conductivity masses, averaged over each edge's carriers at 300 K", "program": "The DFT code and BoltzTraP2 26.3.1", "known_error": "In our tests against HSE06 with spin–orbit coupling, r²SCAN's mean masses were 8% off for the electrons of 12 semiconductors and 13% off for the holes of nine, which were mostly too light."}, "notes": ["A carrier's mass is the harmonic mean over directions.", "The distance to the next band is the least at one k-point, among the states within 0.1 eV of the edge.", "Spin–orbit coupling on its heavy atoms can change the masses markedly.", "Coordinates of k are in the reciprocal axes of the conventional cell.", "The remaining notes are on the crystal's structure and ground state.", "The gap in r²SCAN+rVV10 is typically 20 to 30% too narrow, by our tests.", "With spin–orbit coupling a gap in r²SCAN+rVV10 is usually too narrow, so it needn't be nearer the real one than the gap without."], "values": {"electron_mass_mₑ": 0.61, "electron_masses_by_direction_mₑ": {"at 5° from c": 0.38, "along b": 0.62, "at 5° from the normal to the bc plane": 1.4}, "electron_density_of_states_mass_mₑ": 0.66, "effective_density_of_conduction_states_at_300_K_per_cm3": 1.3e+19, "conduction_bottom_at": "zone-boundary point k = (0, 1, 0)", "distance_to_the_next_conduction_band_eV": 0.43, "hole_mass_mₑ": 1.1, "hole_masses_by_direction_mₑ": {"along c": 0.49, "along b": 2.1, "normal to the bc plane": 3.8}, "hole_density_of_states_mass_mₑ": 2.4, "effective_density_of_valence_states_at_300_K_per_cm3": 9.5e+19, "valence_top_at": "near k = (0.57, 0, −0.38)", "distance_to_the_next_valence_band_eV": 0.36}, "structure": {"cell": {"a": 7.282, "b": 10.711, "c": 5.823, "beta": 114.36}, "sites": [["K", "4a", 0, 0.126, 0], ["Sb", "4a", 0.0434, 0.43, 0.7357], ["O", "4a", 0.2236, 0.4958, 0.0899], ["Se", "4a", 0.307, 0.1206, 0.6463]], "relaxed_in": "r²SCAN+rVV10", "starting_structure": "a calculated one from the Open Quantum Materials Database"}, "ground_state": {"method": "r²SCAN+rVV10", "program": "dft", "energy_above_hull_meV_per_atom": 41, "magnetic_order": "none"}, "run_times": {"this_property": ["r²SCAN+rVV10 single point with band energies, 5 runs (8 atoms, 63 k-points): from 9 s (bands at 246 k-points) to 23 s (bands at 320 k-points) on 16 vCPUs, summing to 75 s.", "r²SCAN+rVV10 single point with band energies (8 atoms, 63 k-points, bands at 47 k-points): 23 s on 4 vCPUs (Intel Xeon).", "BoltzTraP2, band interpolation and Boltzmann transport (8 atoms, 3 bands, 623 irreducible k-points): 24 s on 4 vCPUs (Intel Xeon).", "Together these used 23 vCPU-minutes."]}}